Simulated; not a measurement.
{"formula": "C20H14Cl6Hg3N4", "space_group": "P-1", "property": "band gap", "method": {"name": "HSE06, without phonons or spin–orbit coupling, but for the values that name the coupling", "program": "dft", "known_error": "In our tests on 150 semiconductors to which it gave 1 to 4 eV, HSE06 missed the measured gap by 0.3 eV on average, and was up to about 1 eV too narrow in ionic ones."}, "notes": ["HSE06's band edges were sought on its k-mesh, at points where the ground state's bands lie at or near their edges, and where its own levels pointed to a narrower gap. So a place that symmetry doesn't fix is usually taken from those bands, and is only rough.", "The change that spin–orbit coupling makes to the gap is from HSE06 made self-consistent with it.", "Coordinates of k are in the reciprocal axes of the conventional cell."], "values": {"band_gap_eV": 2.52, "gap_type": "indirect", "valence_top_at": "zone-boundary point k = (0, 0, 0.5)", "conduction_bottom_at": "zone-boundary point k = (0.5, −0.5, 0)", "least_direct_gap_eV": 2.69, "least_direct_gap_at": "near k = (0.33, −0.33, 0.17)", "band_gap_with_spin_orbit_eV": 2.52, "least_direct_gap_with_spin_orbit_eV": 2.69}, "structure": {"cell": {"a": 7.413, "b": 8.23, "c": 10.598, "alpha": 97.63, "beta": 98.84, "gamma": 98.98}, "sites": [["Hg", "1a", 0, 0, 0], ["Hg", "2i", 0.36, 0.7739, 0.8744], ["C", "2i", 0.1381, 0.6106, 0.3119], ["C", "2i", 0.1503, 0.7403, 0.4161], ["C", "2i", 0.1893, 0.462, 0.334], ["C", "2i", 0.2123, 0.7203, 0.5409], ["C", "2i", 0.2543, 0.4372, 0.4609], ["C", "2i", 0.2663, 0.569, 0.5663], ["C", "2i", 0.3083, 0.2874, 0.4896], ["C", "2i", 0.3705, 0.2727, 0.6154], ["C", "2i", 0.3802, 0.4093, 0.7138], ["C", "2i", 0.4491, 0.3933, 0.8472], ["N", "2i", 0.329, 0.5513, 0.6895], ["N", "2i", 0.471, 0.5168, 0.9395], ["H", "2i", 0.0876, 0.6289, 0.2142], ["H", "2i", 0.1081, 0.856, 0.396], ["H", "2i", 0.179, 0.3614, 0.2545], ["H", "2i", 0.2193, 0.8189, 0.6214], ["H", "2i", 0.3011, 0.1864, 0.4108], ["H", "2i", 0.4147, 0.1604, 0.6418], ["H", "2i", 0.4809, 0.2727, 0.8657], ["Cl", "2i", 0.0931, 0.6779, 0.9651], ["Cl", "2i", 0.1194, 0.0487, 0.8094], ["Cl", "2i", 0.387, 0.038, 0.1702]], "relaxed_in": "r²SCAN+rVV10", "starting_structure": "a measured one from the Crystallography Open Database"}, "ground_state": {"method": "r²SCAN+rVV10", "program": "dft", "energy_above_hull_meV_per_atom": 275, "band_gap_eV": 1.9, "band_gap_with_spin_orbit_eV": 1.89, "magnetic_order": "none"}, "run_times": {"this_property": ["HSE06 single point with band energies (47 atoms, 18 k-points, bands at 6 k-points): 56 s on 32 vCPUs (Intel Xeon).", "HSE06 single point with band energies (47 atoms, 8 k-points, bands at 2 k-points): 36 s on 16 vCPUs (Intel Xeon).", "HSE06+SOC single point with band energies (47 atoms, 8 k-points, bands at 2 k-points): 3.5 min on 32 vCPUs (Intel Xeon).", "Together these used 2.5 vCPU-hours."]}}